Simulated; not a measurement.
{"material": "bilayer NiSe₂", "family": "van der Waals bilayers", "design": {"layer": "NiSe2"}, "joint": "bilayer NiSe₂", "method": "Two layers in vacuum, at 0 K, with their atoms and lattice relaxed in r²SCAN+rVV10 (PAW, 500 eV, and 700 eV for the lattice). They are also pressed up to 1.2 Å closer and relaxed again, and the lower minimum is kept. Stiffnesses are those between the layers' centres of mass, with each plane of atoms free to move as a whole, and that for shear is the mean of two directions. The parted layers keep the joint's lattice. Where a crystal has two unlike gaps that alternate, only one is calculated. Band gaps are found on a k-mesh, where any spin–orbit shift is r²SCAN's, and any shift to HSE06 is interpolated from a mesh that may be coarser. Energies and forces have no spin–orbit coupling or dipole correction. No other stacking, magnetic order or charge-density wave is sought.", "check_against_measurements": {"summary": "Against the shear modes of few-layer graphene, hBN and 18 stacks of chalcogenides, measured by Raman scattering or pump and probe, the mean shear stiffness was 38% off in a change between two of them, and it met the check's bar only without Bi₂Te₃ (Zhao et al., 2014), which had been set aside beforehand. It was too low in every case, and by 26 to 62% in the tellurides, among them MnBi₂Te₄ (Bartram et al., 2022), the only magnet or ternary, and one crystal's softer direction was threefold off (Froehlicher et al., 2017). Against breathing modes the normal stiffness was too low in 17 of 20 crystals, and most of its error is from Bi₂Te₃ and MnBi₂Te₄, whose measurements others contradict. The gap was 0.15 Å wider on average than 26 bulk crystals' (Crystallography Open Database), or 0.08 Å without the four whose outermost atoms are pnictogens. The work of separation missed its bar, and at 0.19 J/m² off in a change did no better than predicting none.", "properties": {"shear stiffness": {"bar": "met", "least_change_taken_as_resolved": "40%"}, "normal stiffness": {"bar": "missed, with an error in a change of 76% on all 20 crystals, against a bar of 28%, and 104% for predicting no change", "least_change_taken_as_resolved": "80%"}, "gap between the layers": {"bar": "missed, with an error in a change of 0.33 Å, against a bar of 0.15, and 0.64 for predicting no change", "least_change_taken_as_resolved": "0.35 Å"}}, "failed": {"work of separation": "an error in a change of 0.19 J/m², against a bar of 0.10 and 0.19 for predicting no change"}}, "start": "The layers began as they lie in a library's structure of the crystal, which a learned potential had relaxed. The library doesn't list that structure as measured. Their gap began at 2.50 Å. Once relaxed, they were pressed 1.2 Å closer and relaxed again, which led to the same energy, within 0.002 J/m².", "spins": "The spins began parallel. The cell's moment is 0.21 μB.", "k_mesh": [18, 18], "values": {"normal_stiffness_GPa_per_nm": 113.3, "breathing_mode_per_cm": 43.5, "breathing_mode_share_of_rigid_motion": 1.0, "shear_stiffness_GPa_per_nm": 26.9, "shear_modes_per_cm": [21.2, 21.2], "gap_between_outermost_nuclei_angstrom": 2.55, "nearest_atoms": "Se–Se", "nearest_distance_angstrom": 3.26, "work_of_separation_J_per_m2": 0.431, "rigid_pull_angstrom_and_J_per_m2": [[-0.36, 0.1109], [-0.18, 0.0227], [0.0, 0.0], [0.18, 0.0163], [0.36, 0.0547], [0.54, 0.095], [0.72, 0.1216], [0.9, 0.143], [1.08, 0.1661]], "one_layer_as_it_lies_in_the_joint": {"method": "HSE06 without spin–orbit coupling", "band_gap_eV": 0.59}, "bilayer": {"method": "r²SCAN+rVV10 without spin–orbit coupling", "band_gap_eV": 0}}, "structure_before_relaxing": {"lattice_angstrom": [[3.5926, 0.0, 0.0], [-1.7963, 3.1113, 0.0], [0.0, 0.0, 21.6]], "symbols": ["Ni", "Se", "Se", "Ni", "Se", "Se"], "positions_angstrom": [[0.0, 0.0, 8.336], [1.796, 1.037, 7.121], [0.0, 2.074, 9.551], [0.0, 0.0, 13.264], [1.796, 1.037, 12.049], [0.0, 2.074, 14.479]], "layer": [0, 0, 0, 1, 1, 1]}, "structure": {"lattice_angstrom": [[3.5115, 0.0, 0.0], [-1.7558, 3.0411, 0.0], [0.0, 0.0, 21.6]], "symbols": ["Ni", "Se", "Se", "Ni", "Se", "Se"], "positions_angstrom": [[0.0, 0.0, 8.305], [1.756, 1.014, 7.049], [0.0, 2.027, 9.525], [0.0, 0.0, 13.295], [1.756, 1.014, 12.075], [0.0, 2.027, 14.551]], "layer": [0, 0, 0, 1, 1, 1]}, "run_times": ["r²SCAN+rVV10 relaxation of the lattice in the DFT code, 2 runs (6 atoms): 90 to 124 s each on 16 vCPUs (AMD EPYC, Intel Xeon).", "r²SCAN+rVV10 relaxation, 3 runs (3 to 6 atoms): 13 to 22 s each on 16 vCPUs (AMD EPYC).", "r²SCAN+rVV10 single points, 13 runs (6 atoms): 23 to 258 s each on 16 vCPUs (AMD EPYC, Intel Xeon).", "r²SCAN+rVV10 band edges, 3 runs (3 to 6 atoms): 9 to 28 s each on 16 vCPUs (AMD EPYC, Intel Xeon).", "HSE06 band edges (3 atoms): 69 s on 16 vCPUs (Intel Xeon)."]}